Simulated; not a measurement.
{"formula": "SrCu2Zn", "space_group": "Pmmn", "property": "orbital make-up of the electronic states", "method": {"name": "r²SCAN, with Löwdin's projections of the states", "program": "our DFT code", "known_error": "In our tests on 61 crystals, our DFT code and VASP agreed within 0.05 eV on a centre and 1 point on a share nine times in ten, but another choice of orbitals often changes a share by 10 to 60% of itself, and typically moves a centre by 0.1 eV, or by 0.3 for an early metal's d and 0.7 for a metal's p."}, "notes": ["Our DFT code projects the states on free atoms' orbitals, made orthogonal by Löwdin's method, and our own script averages over energy, so counts and shares are approximate.", "A shell's centre is the mean energy of the middle 80% of its filled states, over all its element's atoms, and its marks are the means around their 10% and 90% points. Its count includes its share of the bonds, so a formally empty shell has one too.", "In our tests against measurement (in arXiv:1505.05245 and arXiv:2007.11150), r²SCAN put the d states of Zn and Cd 1.6 to 3.2 eV too high.", "Energies are from the Fermi level, and states are counted down to −12 eV, or −17 for Zn 3d. A shell may have gaps between its marks, so its centre is a mean and needn't be a level. Weight in a distant band can pull a mark far out, and the centre too.", "Densities of states are of both spins, and are converged to about 5%, except beside narrow peaks and in dips. Those at the Fermi level are averaged over about 0.1 eV, so beside a steep edge they take in its tail.", "The empty d shell of Sr is projected on for the shares, and not for the counts.", "The d shell of Sr is wide enough to take in part of the neighbours' states, so its weight at the Fermi level can be too high."], "caution": "Some of these results are doubtful; see the notes after them.", "structure": {"origin_choice": 2, "cell": {"a": 4.252, "b": 6.72, "c": 5.762}, "sites": [["Sr", "2a", 0.25, 0.25, 0.1174], ["Cu", "4e", 0.25, 0.0622, 0.5978], ["Zn", "2b", 0.25, 0.75, 0.3667]], "relaxed_in": "r²SCAN", "starting_structure": "a calculated one from the Alexandria database"}, "values": {"filled_shells": {"Cu 3d": {"electrons_per_atom": 9.8, "centre_eV": -3.16, "lower_mark_eV": -3.9, "upper_mark_eV": -2.4}, "Zn 3d": {"electrons_per_atom": 10.0, "centre_eV": -7.42, "lower_mark_eV": -7.6, "upper_mark_eV": -7.2}}, "states_at_the_fermi_level_per_eV_per_atom": 0.47, "mean_states_per_eV_per_atom_in_ranges_from_the_fermi_level": {"−1.5 to 0 eV": 0.37, "−0.3 to 0 eV": 0.43, "0 to 0.3 eV": 0.56, "0 to 1.5 eV": 0.54}, "shares_at_the_fermi_level_percent": {"Sr 4d": 35, "Cu 3d": 10, "Zn 3d": 1, "the rest": 55}, "states_at_the_fermi_level_per_eV_per_atom_of_its_element": {"Sr 4d": 0.66, "Cu 3d": 0.09, "Zn 3d": 0.01}}, "ground_state": {"method": "r²SCAN", "program": "our DFT code", "energy_above_hull_meV_per_atom": 23, "magnetic_order": "none"}, "notes_on_the_results": {"notes": ["Within 1.5 eV of the Fermi level the density of states, per eV and atom and averaged over about 0.1 eV, is highest (0.63) at +1.20 eV. Within 1.5 eV of the Fermi level it is lowest (0.31) at −0.80 eV.", "The rest of the states lies in shells that aren't named, such as most elements' outer s, or in no orbital, as between the atoms. At the Fermi level it is so large that the named shells are a poor description. Most metals' empty p shells aren't projected on, so their neighbours' counts and shares take in part of that weight.", "The remaining notes are on the crystal's structure and ground state.", "The crystal lies 23 meV per atom above another structure of this formula, one from OQMD in space group R-3m."]}, "run_times": {"this_property": ["Our DFT code, r²SCAN single point with density of states, 2 runs (8 atoms, 288 k-points, 1,920-point k-mesh for the density of states): 31 to 42 s each on 16 vCPUs (AMD EPYC).", "Of these, the runs added for the analysis of the shells (methods run: r²SCAN) used 11 vCPU-minutes.", "Of these, the runs added for the analysis of the Fermi level (methods run: r²SCAN) used 8.3 vCPU-minutes.", "A calculation may also rest on runs that weren't added for it."]}}